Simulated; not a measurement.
{"formula": "MgZrZnGa", "space_group": "Pmmm", "property": "surface energy and work function", "of": {"face": "(0 1 0)", "terminations": ["MgGa, with ZrZn at 2.08 Å beneath it as cut", "ZrZn, with MgGa at 2.08 Å beneath it as cut"]}, "method": {"name": "r²SCAN on a slab", "program": "dft", "known_error": "In our r²SCAN tests, work functions were 0.2 eV too low on average and up to 0.7 (37 faces of 16 crystals), and five elements' mean surface energies within 21% of measurement; compounds' are untested."}, "notes": ["The surface stress is rough: in our test on one face of a metal, it went from 0.8 to 1.9 N/m with the mesh and the thickness.", "The cut breaks 11.7 Mg–Zn (2.87 Å), 11.7 Mg–Zr (3.00 Å), 11.7 Zn–Ga (3.00 Å) and 11.7 Zr–Ga (2.87 Å) bonds per nm², for the two new faces together.", "The slab's two sides differ, so its energy and stress are their means, and any pair of numbers is in the order of the terminations.", "The slab is bare and stoichiometric. A learned potential (PET-OMat) chose its cut and starting positions, from which r²SCAN relaxed it, with its middle held. A reconstruction may have been missed, and no other thickness was tried."], "values": {"mean_surface_energy_J_per_m2": 1.58, "work_function_eV": [3.7, 3.91], "mean_tensile_surface_stress_averaged_over_directions_N_per_m": 1.7, "outer_atoms_move_out_from_slab_middle_A": [{"Mg": 0.17, "Ga": -0.13}, {"Zr": -0.02, "Zn": -0.06}]}, "structure": {"cell": {"a": 3.939, "b": 4.164, "c": 4.326}, "sites": [["Mg", "1a", 0, 0, 0], ["Zr", "1g", 0, 0.5, 0.5], ["Zn", "1f", 0.5, 0.5, 0], ["Ga", "1d", 0.5, 0, 0.5]], "relaxed_in": "r²SCAN", "starting_structure": "a calculated one from the Alexandria database", "slab": {"atoms": 16, "thickness_A": 16.7, "surface_cell": {"a": 3.94, "b": 4.33, "gamma": 90.0}}}, "ground_state": {"method": "r²SCAN", "program": "dft", "energy_above_hull_meV_per_atom": 24, "magnetic_order": "none"}, "run_times": {"this_property": ["The learned potential PET-OMat, first guess at the structure, which DFT may not use (4 atoms): 9 s on 4 vCPUs (Intel Xeon).", "The learned potential PET-OMat, screening and relaxations of candidate slabs, 3 runs (at most 112 atoms): from 20 s (1 face) to 2.7 min (12 faces) on 16 vCPUs, summing to 3.9 min.", "r²SCAN relaxation in a fixed cell, 3 runs (16 atoms, cell with vacuum, 4 steps): from 11 s (81 k-points) to 29 s (90 k-points) on 16 vCPUs, summing to 53 s.", "r²SCAN single point, 3 runs (16 atoms, cell with vacuum): from 14 s to 15 s (both of those: 182 k-points) on 16 vCPUs (AMD EPYC), summing to 43 s.", "r²SCAN single point, 3 runs (4 atoms): from 9 s (2,873 k-points) to 17 s (2,730 k-points) on 4 vCPUs (AMD EPYC), summing to 37 s.", "Together these used 92 vCPU-minutes.", "These runs were for 3 cuts of its faces together."]}}